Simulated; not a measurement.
{"formula": "NiSnO3", "space_group": "R3c", "property": "altermagnetism and spin splitting", "method": {"name": "r²SCAN+U (U = 2.4 eV on Ni)", "program": "dft", "known_error": "Its classing of a given order agreed with a second analysis for all 137 antiferromagnets in our tests, and r²SCAN overstated the largest splitting by 40% in the one metal that we set against photoemission (Yang et al., arXiv:2405.12575)."}, "notes": ["In the calculated order, spins are opposed in all of the Ni–Ni pairs at 3.81 Å and in none at 5.22 Å. The real crystal's pattern can be another.", "A mean splitting is over a k-mesh with points where symmetry allows no splitting, which in our tests made it typically 5% too low, and can hide most of a small one.", "The search can miss an order that alternates from cell to cell, which would be no altermagnet. In our tests on 166 altermagnets that such a search had put below all other sorts of order, a missed one cut that lead by over 25% in a quarter of them, and lay below the altermagnet in two.", "The remaining notes are on the crystal's structure and ground state.", "In our tests on oxides of divalent Mn or Ni, the gap in r²SCAN with a U was mostly too narrow, by up to 1.8 eV.", "r²SCAN+U can choose the wrong magnetic order, or give one to a crystal that really has none."], "caution": "The crystal's structure or ground state is in some doubt; see the notes after the results.", "structure": {"cell": {"a": 5.221, "c": 14.013}, "sites": [["Ni", "6a", 0, 0, 0], ["Sn", "6a", 0, 0, 0.2048], ["O", "18b", 0.0332, 0.3647, 0.2691]], "relaxed_in": "r²SCAN+U (U = 2.4 eV on Ni)", "starting_structure": "a calculated one from the Alexandria database"}, "values": {"is_altermagnet": true, "largest_spin_moment_within_a_sphere_μB": 1.68, "wave_type": "g", "mean_splitting_in_the_top_1_eV_of_filled_states_eV": 0.028, "mean_splitting_in_the_bottom_1_eV_of_empty_states_eV": 0.0, "largest_splitting_in_those_filled_states_eV": 0.185, "is_clearly_below_other_sorts_of_order": true, "best_other_order_less_best_altermagnet_meV_per_magnetic_atom": 5.3}, "ground_state": {"method": "r²SCAN+U", "program": "dft", "energy_above_hull_meV_per_atom": 22, "magnetic_order": "antiferromagnetic"}, "notes_on_the_results": {"notes": ["It is an altermagnet, of g-wave type. No translation or inversion takes one spin's atoms to the other's, but a glide reflection does. So the two spins' bands are split, with a sign that changes across four surfaces through Γ. Of the orders that were searched, the best that isn't an altermagnet lies 5.3 meV per Ni higher. That compares the best order of each sort on the structure and k-points of the search's rougher runs, and so leaves out what each gains by relaxing.", "The splittings leave out spin–orbit coupling, and are between each band and the same band of the other spin at its k-point. The largest splitting found in the top 1 eV of the filled states is 0.18 eV, between −0.52 and −0.34 eV from the valence top, at a point near k = (0.25, 0.13, 1.14). Bands are paired in order of energy, which understates a splitting where they cross. Here k is in the reciprocal axes of the conventional cell.", "The remaining notes are on the crystal's structure and ground state.", "Learned potentials relaxed some other structures of this formula and put them higher, and DFT didn't calculate them, so one may still be lower."]}}